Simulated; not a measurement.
{"formula": "Bi2P4O13", "space_group": "C2/c", "property": "point defect", "of": {"defect": "C on O's site", "site": ["O", "8f", 0.0018, 0.1941, 0.4343]}, "method": {"name": "r²SCAN supercell at one k-point, searched from several starting structures in PBEsol, corrected for its size, and set against HSE06's band edges", "program": "VASP 6.6.1, with our DFT code for the band edges and the permittivity, and pydefect 0.10.1 for the correction", "known_error": "Twenty-four acceptors' levels were 0.26 eV from measured ones on average, and mostly too deep; formation energies were 0.5 eV off for Schottky and Frenkel pairs, nearly all in halides, and a like calculation of neutral oxygen vacancies was 0.8 eV off."}, "notes": ["The band edges are HSE06's, by our DFT code, 6.3 eV apart. Aligned by the mean electrostatic potential, HSE06's valence-band top lies 0.78 eV below r²SCAN's, and its conduction-band bottom 0.23 eV above r²SCAN's, whose gap is 5.32 eV with the supercell's settings. These values leave out spin–orbit coupling, which narrows the ground state's gap by 1.00 eV. Unless it is said below, a deep level stays put while those edges move, so its depth changes by that edge's shift.", "The remaining notes are on the crystal's structure and ground state.", "With spin–orbit coupling a gap in r²SCAN is usually too narrow, so it needn't be nearer the real one than the gap without."], "caution": "Some of these results are doubtful; see the notes after them.", "values": {"stable_charges": null, "transition_levels": null, "formation_energy_with_fermi_level_at_valence_band_top_eV": null, "formation_energy_with_fermi_level_in_mid_gap_eV": null}, "structure": {"cell": {"a": 12.035, "b": 6.906, "c": 13.291, "beta": 106.4}, "sites": [["Bi", "8f", 0.1963, -0.0003, 0.0597], ["P", "8f", 0.0105, 0.3569, 0.3632], ["P", "8f", 0.2303, 0.4942, 0.1592], ["O", "4e", 0, 0.267, 0.25], ["O", "8f", 0.0018, 0.1941, 0.4343], ["O", "8f", 0.0966, 0.4994, 0.1569], ["O", "8f", 0.112, 0.4926, 0.3935], ["O", "8f", 0.1999, 0.0061, 0.7272], ["O", "8f", 0.2476, 0.1802, 0.9025], ["O", "8f", 0.249, 0.3276, 0.5988]], "relaxed_in": "r²SCAN", "starting_structure": "a measured one from the Crystallography Open Database"}, "ground_state": {"method": "r²SCAN", "program": "our DFT code", "energy_above_hull_meV_per_atom": 0, "magnetic_order": "none"}, "notes_on_the_results": {"notes": ["Charges from +4 to −2 were calculated, in a supercell of 114 atoms whose images lie 12.0 Å apart. There, at one mean-value k-point, away from Γ, VASP relaxed 25 defect structures with PBEsol, and then, with r²SCAN, the best at each charge that the defect held. A relaxation stops, often at its first step in the second functional, once it is predicted to gain under 4 meV more in the first or 8 meV in the second, and that gain is counted. One that runs out of steps may have up to 50 meV left. The size correction (after Kumagai and Oba) uses a static permittivity of 10.0 to 17.5 by axis. Of three sites it is on the one that is lowest at a charge of −2, by 0.30 and 1.46 eV in PBEsol. Its other charges were started only there, and on another site its levels may differ. Of the seven sites that O has, only three were calculated.", "The defect's levels aren't settled, since at a charge of +4, +2 and +1 a run didn't finish or didn't settle.", "The study goes on without counting those runs of the defect, so none of the numbers below is settled. As the Fermi level rises through the gap, the defect's charge goes from +4 to +3, then +2, then +1, then 0, then −1, then −2. (+4/+3) lies 1.32 eV above the valence-band top and 5.02 eV below the conduction-band bottom. (+3/+2) lies 2.13 eV above the valence-band top and 4.21 eV below the conduction-band bottom. (+2/+1) lies 2.17 eV above the valence-band top and 4.16 eV below the conduction-band bottom. (+1/0) lies 2.54 eV above the valence-band top and 3.79 eV below the conduction-band bottom. (0/−1) lies 2.96 eV above the valence-band top and 3.37 eV below the conduction-band bottom. (−1/−2) lies 3.62 eV above the valence-band top and 2.71 eV below the conduction-band bottom.", "At a charge of −2, it has 1 P at 1.64 Å and 2 Bi at 2.23 to 2.28 Å, where O had 1 P at 1.49 Å. At a charge of −1, with one unpaired electron and 77% of the atoms' spin on one C, it has 1 P at 1.70 Å and 2 Bi at 2.38 to 2.45 Å, where O had 1 P at 1.49 Å. At a charge of 0, with two unpaired electrons and 75% of the atoms' spin on one C, it has 1 P at 1.74 Å, where O had 1 P at 1.49 Å. At a charge of +1, with one unpaired electron and 74% of the atoms' spin on one C, it has 1 O at 1.47 Å and 1 P at 1.75 Å, where O had 1 P at 1.49 Å, and lies 1.5 Å off the site, and one O atom has moved 1.0 Å towards the defect's site. At a charge of +2, it has 2 O at 1.48 to 1.53 Å, where O had 1 P at 1.49 Å (of which 1 P is now 1.81 Å away), and lies 1.6 Å off the site, and 5 O atoms have moved 0.6 to 0.8 Å off their sites.", "Formation energy, not settled: 4.48 eV with the Fermi level in mid-gap (−3.46 eV at the valence-band top and −1.40 eV at the conduction-band bottom), under the conditions of growth that favour the defect most, with chemical potentials, counted from the elements at 0 K, of 0.00 eV for C and −3.15 eV for O, in equilibrium with elemental Bi, elemental C and elemental P. Where the energy is below zero, the defect would form until it had moved the Fermi level.", "At a charge of 0 the defect can capture an electron from the conduction-band bottom, which frees 3.37 eV. Its luminescence isn't settled, since its levels aren't, so these numbers are only for information. The atoms then move, by 5.5 amu^½ Å in mass-weighted distance, and give 1.49 eV to phonons, so the emission peaks at 1.88 eV. Of that relaxation, 0.43 eV is the correction for the cell's size, mostly for the ions' polarisation beyond it. The motion and its forces are only those within the cell. By the forces that set off that motion, the phonons' mean energy is 63 meV, and so the Huang–Rhys factor is 24. That makes the band 0.72 eV wide at half its height in the cold, and 0.79 eV at 300 K. The two states' parabolas cross 0.59 eV up, which is the classical barrier to capture without light. Any error in HSE06's gap passes into these energies.", "At a charge of +4, +2 and +1 at least one starting structure didn't settle, or rearranged the whole cell, and is left out.", "No charge more positive than +4 was calculated, though it may reach one, so a level may be missing, and the formation energy too high. Each charge's spin was chosen at a k-point that splits degenerate levels, and in PBEsol unless another came close there, so a higher one may be the true one. Only the nearest neighbours are listed, so longer bonds may be left out.", "The remaining notes are on the crystal's structure and ground state.", "Without spin–orbit coupling, a wide gap in r²SCAN of an oxide of Bi is typically within about 10% of the measured edge of absorption."]}, "run_times": {"this_property": ["Our DFT code, r²SCAN single point (38 atoms, 24 k-points): 23 s on 4 vCPUs (AMD EPYC).", "Our DFT code, r²SCAN single point (38 atoms, 72 k-points): 15 s on 16 vCPUs (AMD EPYC).", "Our DFT code, HSE06 single point with band energies (38 atoms, 15 k-points, bands at 5 k-points): 4.8 min on 16 vCPUs (AMD EPYC).", "Our DFT code, r²SCAN single point with band energies (38 atoms, 50 k-points, bands at 4 k-points): 34 s on 4 vCPUs (Intel Xeon 6975P-C).", "Our DFT code, r²SCAN DFPT Γ-point phonons, permittivity and Born charges with their ground state (38 atoms, 24 k-points, further k-points of its own for the field's response): 2.4 min on 16 vCPUs (AMD EPYC).", "pydefect, finite-size charge corrections, 24 runs: 2 to 4 s each on 4 vCPUs, summing to 59 s.", "Its runs, timed or not, include those on the perfect crystal, and any on an element, but not those behind its hull of competing phases."]}}